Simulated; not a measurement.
{"formula": "Li2W2O7", "space_group": "P-1", "property": "point defect", "of": {"defect": "S on O's site", "site": ["O", "2i", 0.0799, 0.7118, 0.8679]}, "method": {"name": "HSE06 supercell at one k-point, with the atoms held where r²SCAN left them after a search in PBEsol, and corrected for its size", "program": "VASP 6.6.1, with our DFT code for the band gap and the permittivities, and pydefect 0.10.1 for the correction"}, "notes": ["No charge more positive than +4 was calculated, though it may reach one, so a level may be missing. An electron that might trap itself beside it wasn't sought. Only the nearest neighbours are listed, so longer bonds may be left out.", "In such a compound of W, HSE06's gap may be too wide as well as too narrow, and the levels' depths err with it.", "The remaining notes are on the crystal's structure and ground state.", "In a wide-gap oxide of Ti, V, Nb, Ta, Mo or W, the gap in r²SCAN is typically 0 to 15% below the measured edge of absorption, by our tests."], "caution": "Some of these results are doubtful; see the notes after them.", "structure": {"cell": {"a": 5.06, "b": 7.049, "c": 8.33, "alpha": 69.66, "beta": 77.44, "gamma": 84.82}, "sites": [["Li", "2i", 0.3093, 0.2394, 0.4046], ["Li", "2i", 0.1409, 0.5024, 0.7666], ["W", "2i", 0.1873, 0.9507, 0.8354], ["W", "2i", 0.3017, 0.7466, 0.3221], ["O", "2i", 0.0497, 0.1063, 0.6323], ["O", "2i", 0.0799, 0.7118, 0.8679], ["O", "2i", 0.1801, 0.9144, 0.0749], ["O", "2i", 0.1789, 0.5217, 0.3201], ["O", "2i", 0.3553, 0.6868, 0.5362], ["O", "2i", 0.3529, 0.2522, 0.7999], ["O", "2i", 0.4607, 0.0623, 0.266]], "relaxed_in": "r²SCAN", "starting_structure": "a calculated one from the Materials Project"}, "values": {"host_band_gap_eV": 5.11, "stable_charges": [4, 2, 0], "further_charges_may_be_stable": true, "transition_levels": [{"charges": "+4/+2", "above_valence_band_eV": 1.92, "below_conduction_band_eV": 3.19}, {"charges": "+2/0", "above_valence_band_eV": 1.93, "below_conduction_band_eV": 3.18}]}, "ground_state": {"method": "r²SCAN", "program": "our DFT code", "energy_above_hull_meV_per_atom": 0, "magnetic_order": "none"}, "notes_on_the_results": {"notes": ["Charges from +4 to −2 were calculated, in a supercell of 88 atoms whose images lie 9.6 Å apart. There, at one mean-value k-point, away from Γ, VASP relaxed 25 defect structures with PBEsol, and then, with r²SCAN, the best at each charge that the defect held. A relaxation stops, often at its first step in the second functional, once it is predicted to gain under 4 meV more in the first or 8 meV in the second, and that gain is counted. One that runs out of steps may have up to 50 meV left. The size correction (after Kumagai and Oba) uses a static permittivity of 5.9 to 11.6 by axis. Of three sites it is on the one that is lowest at a charge of 0, by 0.09 and 0.25 eV in PBEsol. Its other charges were started only there, and on another site its levels may differ. Of the seven sites that O has, only three were calculated.", "VASP then ran HSE06 on five of the defect's structures and on the perfect cell, with the atoms held. Those are the states that were stable in r²SCAN or might become so, and the hybrid hasn't tested any other charge. The valence-band top is the perfect cell's highest level, moved by r²SCAN's step from its k-point to the true top, and the gap of 5.1 eV is HSE06's by our DFT code. These values leave out spin–orbit coupling, which narrows the ground state's gap by 0.03 eV.", "As the Fermi level rises through the gap, the defect's charge goes from +4 to +2, then 0. (+4/+2) lies 1.92 eV above the valence-band top and 3.19 eV below the conduction-band bottom. It takes more than one electron at once (negative U), and there the charge +3 lies 0.26 eV higher. (+2/0) lies 1.93 eV above the valence-band top and 3.18 eV below the conduction-band bottom. It takes more than one electron at once (negative U), and there the charge +1 lies 0.42 eV higher. No negative state was found to be stable in the gap.", "Counting from the valence-band top, the study from r²SCAN's energies, in the same gap, has (+4/+2) at 1.82 eV; (+2/0) at 1.86 eV.", "At a charge of 0, it has 1 W at 2.15 Å and 1 Li at 2.33 Å, where O had 1 W at 1.73 Å and 1 Li at 1.91 Å, and lies 0.4 Å off the site. At a charge of +2, it has 1 O at 1.69 Å, where O had 1 W at 1.73 Å and 1 Li at 1.91 Å (of which 1 Li is now 2.59 Å away and 1 W is now 2.40 Å away), and lies 0.9 Å off the site, and one Li atom has moved 1.5 Å away from the defect's site. At a charge of +4, it has 2 O at 1.57 to 1.66 Å, where O had 1 W at 1.73 Å and 1 Li at 1.91 Å (of which 1 Li is now 2.86 Å away and 1 W is now 2.46 Å away), and lies 1.6 Å off the site, and one Li atom has moved 1.4 Å away from the defect's site.", "At a charge of +3, HSE06 leaves a force of 1.2 eV/Å, net of any in the perfect cell, on an atom of a localised state that misses being stable by 0.26 eV, so that state might gain up to some tenths of an eV by relaxing.", "The remaining notes are on the crystal's structure and ground state.", "The crystal's relaxation moved far from the starting structure."], "on_the_method": {"known_error": "This sort of defect wasn't checked systematically, but donors' levels deeper than 0.1 eV were 0.3 eV from measured ones on average, and anion vacancies' 0.5 eV."}}, "run_times": {"this_property": ["Our DFT code, r²SCAN single point (22 atoms, 45 k-points): 18 s on 4 vCPUs (AMD EPYC).", "Our DFT code, HSE06 single point with band energies (22 atoms, 24 k-points, bands at 4 k-points): 87 s on 16 vCPUs (AMD EPYC).", "Our DFT code, r²SCAN single point with band energies (22 atoms, 72 k-points, bands at 4 k-points): 10 s on 16 vCPUs (AMD EPYC).", "Our DFT code, r²SCAN DFPT Γ-point phonons, permittivity and Born charges with their ground state (22 atoms, 45 k-points, further k-points of its own for the field's response): 45 s on 16 vCPUs (AMD EPYC).", "pydefect, finite-size charge corrections, 27 runs: 2 to 4 s each on 4 vCPUs (AMD EPYC), summing to 78 s.", "Its runs, timed or not, include those on the perfect crystal, and the semilocal search for the defect's structures."]}}